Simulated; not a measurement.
{"formula": "NiPd6Au2", "space_group": "C2/m", "property": "orbital make-up of the electronic states", "method": {"name": "r²SCAN, with Löwdin's projections of the states", "program": "our DFT code", "known_error": "In our tests on 61 crystals, our DFT code and VASP agreed within 0.05 eV on a centre and 1 point on a share nine times in ten, but another choice of orbitals often changes a share by 10 to 60% of itself, and typically moves a centre by 0.1 eV, or by 0.3 for an early metal's d and 0.7 for a metal's p."}, "notes": ["Our DFT code projects the states on free atoms' orbitals, made orthogonal by Löwdin's method, and our own script averages over energy, so counts and shares are approximate.", "A shell's centre is the mean energy of the middle 80% of its filled states, over all its element's atoms, and its marks are the means around their 10% and 90% points. Its count includes its share of the bonds, so a formally empty shell has one too.", "Energies are from the Fermi level, and states are counted down to −12 eV. A shell may have gaps between its marks, so its centre is a mean and needn't be a level. Weight in a distant band can pull a mark far out, and the centre too.", "Densities of states are of both spins, and are converged to about 5%, except beside narrow peaks and in dips. Those at the Fermi level are averaged over about 0.1 eV, so beside a steep edge they take in its tail.", "The rest of the states lies in shells that aren't named, such as most elements' outer s, or in no orbital, as between the atoms. Most metals' empty p shells aren't projected on, so their neighbours' counts and shares take in part of that weight.", "These states are calculated without spin–orbit coupling, which would split Au 5d.", "The remaining notes are on the crystal's structure and ground state.", "r²SCAN can give a metal moments that are too large, or that the real one lacks, and can choose the wrong order."], "structure": {"cell": {"a": 8.841, "b": 3.942, "c": 8.317, "beta": 109.47}, "sites": [["Ni", "2a", 0, 0, 0], ["Pd", "4i", 0.0061, 0, 0.6815], ["Pd", "4i", 0.3261, 0, 0.1067], ["Pd", "4i", 0.3456, 0, 0.7918], ["Au", "4i", 0.3324, 0, 0.4419]], "relaxed_in": "r²SCAN", "starting_structure": "a calculated one from the Alexandria database"}, "values": {"filled_shells": {"Ni 3d": {"electrons_per_atom": 8.5, "centre_eV": -2.55, "lower_mark_eV": -4.3, "upper_mark_eV": -0.9}, "Pd 4d": {"electrons_per_atom": 9.3, "centre_eV": -2.46, "lower_mark_eV": -4.7, "upper_mark_eV": -0.6}, "Au 5d": {"electrons_per_atom": 9.7, "centre_eV": -4.07, "lower_mark_eV": -5.7, "upper_mark_eV": -1.5}}, "states_at_the_fermi_level_per_eV_per_atom": 0.7, "mean_states_per_eV_per_atom_in_ranges_from_the_fermi_level": {"−1.5 to 0 eV": 1.65, "−0.3 to 0 eV": 1.06, "0 to 0.3 eV": 0.64, "0 to 1.5 eV": 0.43}, "shares_at_the_fermi_level_percent": {"Pd 4d": 76, "Ni 3d": 8, "Au 5d": 5, "the rest": 11}, "states_at_the_fermi_level_per_eV_per_atom_of_its_element": {"Ni 3d": 0.52, "Pd 4d": 0.8, "Au 5d": 0.16}}, "ground_state": {"method": "r²SCAN", "program": "our DFT code", "energy_above_hull_meV_per_atom": 21, "magnetic_order": "ferromagnetic"}, "notes_on_the_results": {"notes": ["Within 1.5 eV of the Fermi level the density of states, per eV and atom and averaged over about 0.1 eV, is highest (1.97) at −1.25 eV. Within 1.5 eV of the Fermi level it is lowest (0.26) at the upper end of that range."]}, "run_times": {"this_property": ["Our DFT code, r²SCAN single point with density of states, 2 runs (9 atoms, 19×19×19 k-mesh for the density of states, spin-polarised): 4.8 min (10×10×10 k-mesh) and 12 min (16×16×16 k-mesh) on 16 vCPUs (AMD EPYC)."]}}